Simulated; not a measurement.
{"formula": "BiSeI", "space_group": "Pnma", "property": "relaxed structure and ground state", "method": {"name": "SCAN", "program": "VASP 6.6.1", "in_general": "The crystal is relaxed with density functional theory in VASP, a plane-wave PAW code, using SCAN, a meta-GGA functional, with spin. DFT starts from a learned potential's guess (PET-MAD or PET-OMat) where that lies near the starting structure, and from the starting structure too where the guess goes far. A few collinear magnetic orders are tried wherever a moment survives, and the relaxation keeps the starting symmetry unless such an order lowers it. All this is at 0 K, for perfectly ordered crystals, without zero-point energy, spin–orbit coupling, a Hubbard U or long-range dispersion forces. VASP gives the energies, forces and stresses, and our own optimiser moves the atoms and the cell, with the stress corrected for the finite cutoff.", "caveats": ["Spin–orbit coupling, which is left out, may narrow or close this gap. In our tests on 266 insulators with bismuth, pooled over methods from PBE and r²SCAN to hybrids and G₀W₀, it took 0.45 eV off the gap in the median, and up to 1.7."]}, "values": {"volume_Å3_per_atom": 34.5, "density_g_per_cm3": 6.66, "formation_energy_eV_per_atom": -0.355, "band_gap_eV": 1.68, "least_direct_gap_eV": 1.71, "magnetic_order": "none"}, "structure": {"cell": {"a": 8.879, "b": 4.235, "c": 11.009}, "sites": [["Bi", "4c", 0.1169, 0.25, 0.1282], ["Se", "4c", 0.3287, 0.25, 0.4576], ["I", "4c", 0.0224, 0.25, 0.68]], "relaxed_in": "SCAN", "starting_structure": "a measured one from the Crystallography Open Database", "before_relaxation": {"space_group": "Pnma", "cell": {"a": 8.697, "b": 4.221, "c": 10.574}, "sites": [["Bi", "4c", 0.1285, 0.25, 0.1275], ["Se", "4c", 0.3306, 0.25, 0.4485], ["I", "4c", 0.0149, 0.25, 0.6718]]}}, "measured": ["Measured at an unlisted temperature: a = 8.697 Å, b = 4.221 Å and c = 10.574 Å (Braun and DiSalvo, Acta Crystallographica C, 2000; COD 2010577). The relaxed volume is 6.7% larger. In the measured cell, the relaxed fractional coordinates put every atom within 0.11 Å of its measured place."], "notes_on_the_results": {"notes": ["Relaxed BiSeI: space group Pnma, 12 atoms in the primitive cell, 34.50 Å³ per atom, 6.66 g/cm³", "Neighbours: Bi has 3 Se (1 at 2.73 and 2 at 2.87 Å) and 4 I (2 at 3.24 and 2 at 3.88 Å). Se has 3 Bi (1 at 2.73 and 2 at 2.87 Å). I has 4 Bi (2 at 3.24 and 2 at 3.88 Å, the nearest two 82° apart).", "The strongest bonds, judged by their lengths, form chains, and the shortest contact between those is Se–I at 3.66 Å.", "Formation energy: −0.355 eV per atom, from rhombohedral Bi (space group R-3m), trigonal Se (space group P3_121) and solid I₂ (space group Cmce).", "Magnetism: no moments survive from a start with parallel spins.", "Band gap (SCAN): 1.68 eV, indirect, from a point near k = (0.06, 0, 0.42) to a point near k = (0.32, 0, 0.4). At their nearest, the two edges' k-points lie 0.19 Å⁻¹ apart. The least direct gap is 1.71 eV, at a point near k = (0.28, 0, 0.36). Spin–orbit coupling, which is left out, may narrow or close this gap. In our tests on 266 insulators with bismuth, pooled over methods from PBE and r²SCAN to hybrids and G₀W₀, it took 0.45 eV off the gap in the median, and up to 1.7. Here k is in the reciprocal axes of the conventional cell."]}, "run_times": {"this_calculation": ["VASP, SCAN single point (12 atoms, 12 k-points, spin-polarised, light settings): 3.7 min on 4 vCPUs (AMD EPYC).", "The learned potential PET-OMat, finite-difference Hessian to precondition DFT's relaxation, 2 runs (12 atoms): 8 to 11 s each on 4 vCPUs (AMD EPYC).", "VASP, SCAN relaxation (12 atoms, 12 k-points, 4 steps): 5.8 min on 4 vCPUs (AMD EPYC).", "VASP, SCAN relaxation (12 atoms, 60 k-points, 3 steps): 4.2 min on 16 vCPUs (AMD EPYC).", "VASP, SCAN single point with band energies (12 atoms, 30 k-points, bands at 172 k-points): 10 min on 16 vCPUs (AMD EPYC).", "Together these used 4.5 vCPU-hours."]}}